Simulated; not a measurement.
{"formula": "SbAsTe3", "space_group": "Pnma", "property": "phonon spectrum", "method": {"name": "harmonic phonons by finite displacements in r²SCAN+rVV10", "program": "The DFT code for the forces and phonopy 4.13 for the interpolation, with our own scripts for the force constants and sums", "known_error": "In our tests of r²SCAN on insulators without moments, the highest optical frequency at Γ, without any longitudinal shift, was typically 1.3% from the measured one (91 crystals) and the entropy at 298 K 1.2% (62), with nine in ten within about 6 and 4%, but one soft polar mode was 30% too low."}, "notes": ["The force constants are from frozen waves at 8 distinct wavevectors, on a superlattice that is at least 8 Å across.", "The LO–TO splitting is from Born charges and ε∞ found by perturbation theory with r²SCAN.", "The sums over the modes are given whether or not the crystal survives to each temperature, and leave out anharmonicity and thermal expansion.", "An instability between the calculated wavevectors could be missed, as could a weak one to a uniform strain.", "The Debye temperature is that of a Debye spectrum with the same mean frequency, and can lie far from the usual one, which rests on the sound waves.", "The dispersion's lines are in the reciprocal axes of the conventional cell, and run from Γ up to the wave that doubles the primitive cell. A point with * is interpolated, which is least sure for the lowest branches, and can make a real mode imaginary. At ζ = 0 the longitudinal modes have their shift for that direction. On a superlattice under 10 Å across, a low mode with * can be off by half or more, as one was in our test of HfVGe. Here the interpolation may well make the lowest modes too soft.", "Wavevectors q are in the reciprocal axes of the conventional cell.", "The values leave out spin–orbit coupling.", "The remaining notes are on the crystal's structure and ground state.", "Without spin–orbit coupling, a narrow gap in r²SCAN+rVV10 of a compound of Sb, Te, Hg or Tl can be too wide as well as too narrow.", "With spin–orbit coupling a gap in r²SCAN+rVV10 is usually too narrow, so it needn't be nearer the real one than the gap without."], "caution": "Some of these results are doubtful; see the notes after them.", "structure": {"cell": {"a": 10.208, "b": 4.133, "c": 15}, "sites": [["Sb", "4c", 0.0382, 0.25, 0.1331], ["As", "4c", 0.1446, 0.25, 0.5488], ["Te", "4c", 0.0082, 0.25, 0.3818], ["Te", "4c", 0.1729, 0.25, 0.9683], ["Te", "4c", 0.2939, 0.25, 0.7107]], "relaxed_in": "r²SCAN+rVV10", "starting_structure": "a calculated one from the Alexandria database"}, "values": {"has_imaginary_modes": false, "highest_frequency_cm-1": 197, "optical_frequencies_at_gamma_cm-1": [15, 21, 34, 42, 44, 44, 45, 46, 48, 49, 52, 55, 58, 60, 63, 65, 65, 68, 77, 77, 78, 78, 80, 80, 81, 90, 92, 94, 95, 106, 108, 109, 110, 111, 111, 113, 114, 120, 121, 122, 123, 123, 123, 128, 131, 152, 153, 155, 156, 160, 173, 175, 176, 184, 185, 191, 197], "frequencies_at_zone_boundary_cm-1": {"q = (0, 0, 1/2)": [11, 11, 15, 15, 23, 23, 42, 42, 45, 45, 47, 47, 53, 53, 56, 56, 61, 61, 65, 65, 72, 72, 77, 77, 77, 77, 83, 83, 92, 92, 93, 93, 108, 108, 109, 109, 112, 112, 112, 112, 122, 122, 122, 122, 123, 123, 130, 130, 153, 153, 154, 154, 170, 170, 177, 177, 185, 185, 197, 197], "q = (1/2, 0, 1/2)": [21, 21, 23, 23, 30, 30, 39, 39, 43, 43, 48, 48, 50, 50, 53, 53, 64, 64, 67, 67, 71, 71, 83, 83, 84, 84, 89, 89, 101, 101, 103, 103, 109, 109, 109, 109, 110, 110, 115, 115, 116, 116, 124, 124, 130, 130, 138, 138, 153, 153, 155, 155, 163, 163, 169, 169, 186, 186, 195, 195], "q = (1/2, 0, 0)": [21, 21, 24, 24, 30, 30, 39, 39, 41, 41, 47, 47, 50, 50, 53, 53, 65, 65, 67, 67, 71, 71, 83, 83, 84, 84, 89, 89, 99, 99, 105, 105, 108, 108, 109, 109, 109, 109, 115, 115, 116, 116, 124, 124, 131, 131, 138, 138, 152, 152, 159, 159, 160, 160, 169, 169, 185, 185, 196, 196], "q = (1/2, 1/2, 0)": [39, 39, 39, 39, 53, 53, 53, 53, 59, 59, 59, 59, 66, 66, 66, 66, 72, 72, 72, 72, 87, 87, 87, 87, 92, 92, 92, 92, 97, 97, 97, 97, 108, 108, 108, 108, 116, 116, 116, 116, 118, 118, 118, 118, 126, 126, 126, 126, 138, 138, 138, 138, 156, 156, 156, 156, 176, 176, 176, 176], "q = (1/2, 1/2, 1/2)": [39, 39, 39, 39, 52, 52, 52, 52, 59, 59, 59, 59, 66, 66, 66, 66, 72, 72, 72, 72, 87, 87, 87, 87, 92, 92, 92, 92, 97, 97, 97, 97, 108, 108, 108, 108, 114, 114, 114, 114, 120, 120, 120, 120, 125, 125, 125, 125, 138, 138, 138, 138, 156, 156, 156, 156, 176, 176, 176, 176], "q = (0, 1/2, 1/2)": [39, 39, 42, 42, 51, 51, 51, 51, 56, 56, 60, 60, 66, 66, 66, 66, 72, 72, 75, 75, 81, 81, 85, 85, 86, 86, 88, 88, 90, 90, 93, 93, 108, 108, 109, 109, 114, 114, 115, 115, 116, 116, 117, 117, 124, 124, 125, 125, 148, 148, 148, 148, 160, 160, 162, 162, 171, 171, 176, 176], "q = (0, 1/2, 0)": [40, 40, 40, 40, 50, 50, 52, 52, 55, 55, 59, 59, 66, 66, 66, 66, 72, 72, 74, 74, 81, 81, 85, 85, 86, 86, 88, 88, 90, 90, 93, 93, 108, 108, 109, 109, 112, 112, 113, 113, 118, 118, 119, 119, 124, 124, 124, 124, 147, 147, 150, 150, 158, 158, 163, 163, 171, 171, 176, 176]}, "dispersion_cm-1": {"(ζ, 0, 0)": {"ζ = 0": [0, 0, 0, 15, 21, 34, 42, 43, 44, 46, 48, 49, 50, 52, 55, 58, 60, 63, 65, 65, 76, 77, 78, 78, 80, 80, 81, 90, 92, 93, 95, 105, 108, 109, 110, 110, 111, 111, 113, 114, 120, 122, 123, 123, 123, 128, 131, 140, 153, 155, 156, 160, 161, 173, 175, 176, 184, 185, 191, 197], "ζ = 1/4*": [10, 19, 19, 19, 26, 30, 40, 40, 44, 44, 48, 49, 50, 52, 53, 53, 59, 60, 67, 68, 75, 76, 80, 81, 81, 84, 91, 92, 93, 96, 96, 106, 109, 109, 109, 110, 110, 111, 112, 113, 119, 120, 124, 124, 127, 131, 132, 139, 152, 155, 157, 160, 164, 164, 171, 173, 184, 185, 194, 196], "ζ = 1/2": [21, 21, 24, 24, 30, 30, 39, 39, 41, 41, 47, 47, 50, 50, 53, 53, 65, 65, 67, 67, 71, 71, 83, 83, 84, 84, 89, 89, 99, 99, 105, 105, 108, 108, 109, 109, 109, 109, 115, 115, 116, 116, 124, 124, 131, 131, 138, 138, 152, 152, 159, 159, 160, 160, 169, 169, 185, 185, 196, 196]}, "(0, ζ, 0)": {"ζ = 0": [0, 0, 0, 15, 21, 34, 42, 43, 44, 45, 46, 48, 49, 52, 55, 58, 60, 63, 65, 65, 68, 77, 77, 78, 80, 80, 81, 90, 92, 93, 95, 96, 106, 109, 110, 111, 111, 113, 114, 119, 120, 121, 122, 123, 123, 128, 131, 153, 153, 155, 156, 158, 160, 173, 175, 176, 184, 185, 191, 197], "ζ = 1/4*": [29, 31, 33, 35, 36, 37, 43, 46, 49, 52, 55, 56, 60, 62, 63, 63, 68, 70, 72, 75, 80, 86, 87, 88, 89, 89, 90, 91, 92, 94, 97, 98, 101, 106, 108, 109, 109, 112, 113, 118, 120, 123, 125, 127, 138, 138, 140, 144, 148, 148, 150, 153, 159, 163, 163, 163, 169, 173, 173, 176], "ζ = 1/2": [40, 40, 40, 40, 50, 50, 52, 52, 55, 55, 59, 59, 66, 66, 66, 66, 72, 72, 74, 74, 81, 81, 85, 85, 86, 86, 88, 88, 90, 90, 93, 93, 108, 108, 109, 109, 112, 112, 113, 113, 118, 118, 119, 119, 124, 124, 124, 124, 147, 147, 150, 150, 158, 158, 163, 163, 171, 171, 176, 176]}, "(0, 0, ζ)": {"ζ = 0": [0, 0, 0, 15, 21, 34, 43, 44, 45, 45, 46, 48, 49, 52, 55, 58, 60, 63, 65, 65, 68, 77, 77, 78, 78, 80, 81, 81, 90, 92, 93, 95, 106, 108, 109, 110, 111, 111, 113, 114, 120, 121, 122, 123, 123, 123, 128, 131, 153, 153, 156, 158, 160, 175, 176, 177, 184, 185, 196, 197], "ζ = 1/4*": [6, 8, 12, 14, 19, 31, 43, 43, 45, 45, 46, 48, 51, 53, 55, 57, 60, 62, 65, 65, 69, 76, 77, 77, 78, 78, 82, 82, 90, 92, 93, 94, 107, 109, 109, 110, 111, 111, 112, 113, 121, 121, 123, 123, 123, 123, 128, 131, 153, 154, 155, 155, 164, 173, 176, 177, 184, 185, 196, 197], "ζ = 1/2": [11, 11, 15, 15, 23, 23, 42, 42, 45, 45, 47, 47, 53, 53, 56, 56, 61, 61, 65, 65, 72, 72, 77, 77, 77, 77, 83, 83, 92, 92, 93, 93, 108, 108, 109, 109, 112, 112, 112, 112, 122, 122, 122, 122, 123, 123, 130, 130, 153, 153, 154, 154, 170, 170, 177, 177, 185, 185, 197, 197]}}, "density_of_states": {"bin_width_cm-1": 10, "percent_of_modes": [0, 1, 3, 4, 6, 8, 7, 6, 7, 9, 8, 9, 6, 4, 4, 5, 4, 5, 1, 1]}, "mean_frequency_cm-1": 99, "mean_frequency_by_element_cm-1": {"Sb": 95, "As": 120, "Te": 94}, "debye_temperature_of_the_mean_frequency_K": 190, "widest_gap_cm-1": 0, "zero_point_energy_meV_per_atom": 18.5, "vibrational_free_energy_meV_per_atom": {"50 K": 17, "100 K": 9, "200 K": -22, "298 K": -65, "600 K": -241, "1000 K": -534}, "vibrational_entropy_J_per_K_mol_atoms": {"50 K": 9.2, "100 K": 21.3, "200 K": 36.9, "298 K": 46.5, "600 K": 63.8, "1000 K": 76.5}, "isochoric_heat_capacity_J_per_K_mol_atoms": {"50 K": 13.6, "100 K": 20.7, "200 K": 23.7, "298 K": 24.4, "600 K": 24.8, "1000 K": 24.9}, "isochoric_specific_heat_at_298_K_J_per_g_K": 0.21, "mean_on_site_force_constant_N_per_m": {"Sb": 83, "As": 74, "Te": 76}, "rms_displacement_along_one_axis_at_298_K_Å": null, "rms_displacement_along_one_axis_at_0_K_Å": null, "rms_displacement_by_axis_at_298_K_Å": null}, "ground_state": {"method": "r²SCAN+rVV10", "program": "dft", "energy_above_hull_meV_per_atom": 11, "magnetic_order": "none"}, "notes_on_the_results": {"notes": ["No mode is imaginary at the wavevectors that were calculated. Between them the interpolation dips to 6i cm⁻¹ in a few modes, which is probably its own error.", "The optical frequencies at Γ are without the shift of the longitudinal modes, which takes none above the highest.", "The zone's boundary is listed only where a wave doubles the cell. The softest mode there has 61% of its kinetic energy on Te, 24% on Sb and 15% on As, and moves the atoms mostly along a.", "The spectrum has no gap wider than 6 cm⁻¹.", "The displacements are unsettled and may be far off, and the sums at 50 to 200 K are less sure than the rest, since they rest on the longest waves, which the interpolation makes too soft.", "The remaining notes are on the crystal's structure and ground state.", "The ground state's band edges weren't searched for again with spin–orbit coupling, so its gap with that may be too wide."]}, "run_times": {"this_property": ["r²SCAN+rVV10 single point, 83 runs: from 27 s (20 atoms, 96 k-points) to 4.9 min (40 atoms, 48 k-points) on 16 vCPUs, summing to 2.8 h.", "r²SCAN DFPT permittivity and Born charges with their ground state (20 atoms, 60 k-points, 240-point k-mesh for the density and further k-points of its own for the field's response): 6.3 min on 16 vCPUs (Intel Xeon).", "phonopy, phonon spectrum and thermal properties from given force constants (20 atoms): 4 s on 4 vCPUs (AMD EPYC).", "phonopy, phonon density of states from given force constants (20 atoms): 2 s on 4 vCPUs (AMD EPYC).", "phonopy, phonon dispersion from given force constants (20 atoms): 2 s on 4 vCPUs (AMD EPYC).", "Together these used 47 vCPU-hours."]}}